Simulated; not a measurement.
{"formula": "Mg2GaTaN4", "space_group": "Pmn2_1", "property": "lattice thermal conductivity", "of": {"temperature_K": 600}, "method": {"name": "the phonons' Boltzmann equation with three-phonon, four-phonon and isotope scattering, and wave-like tunnelling between branches, on forces from r²SCAN", "program": "The DFT code, phono3py 4.13 and FourPhonon 1.3, with our own scripts for the force constants", "known_error": "In our test of r²SCAN near 300 K on 44 crystals that are bonded in three dimensions, it lay typically 13% above single crystals' measured values and 50% above polycrystals', and one in ten was off by a factor of 2."}, "notes": ["The conductivity is a mean over directions, for the perfect lattice as it is at 0 K, whether or not that survives to this temperature.", "The force constants were fitted to the forces in 86 randomly displaced supercells, with Born charges found by perturbation theory with r²SCAN.", "The strongest bonds set the cubic forces' share, which says little of a loosely held atom.", "The carriers' medians are weighted by the heat that each mode carries, and that of the free path needn't be the product of the other two. These medians follow whichever modes still carry the heat, so more scattering can raise them.", "Branches are counted from the lowest at each wavevector.", "The phonons' mesh has 441 wavevectors, and a listed mode's share of the heat is that of all its equivalent wavevectors together. The modes nearest Γ also stand for the longer waves that the mesh misses, so their shares, and those of the lowest frequencies, depend on the mesh.", "Tunnelling between branches is in the conductivity, and is left out of the shares of the heat and of the medians.", "The crystal is taken as perfectly ordered, and any mixing of its elements on one kind of site, as in a solid solution, would usually lower the conductivity, and greatly if their masses differ widely.", "Wavevectors q are in the reciprocal axes of the conventional cell.", "The values leave out spin–orbit coupling.", "The remaining notes are on the crystal's structure and ground state.", "The gap in r²SCAN is typically 20 to 30% too narrow, by our tests."], "structure": {"cell": {"a": 6.621, "b": 5.839, "c": 5.23}, "sites": [["Mg", "4b", 0.2497, 0.1668, 0], ["Ga", "2a", 0, 0.3329, 0.4935], ["Ta", "2a", 0, 0.6603, 0.9943], ["N", "2a", 0, 0.3493, 0.1199], ["N", "2a", 0, 0.6479, 0.6251], ["N", "4b", 0.2484, 0.8201, 0.096]], "relaxed_in": "r²SCAN", "starting_structure": "a calculated one from the Alexandria database"}, "values": {"conductivity_W_per_m_K": 21, "conductivity_by_axis_W_per_m_K": {"a": 26, "b": 17, "c": 20}, "isotopically_pure_conductivity_W_per_m_K": 21, "conductivity_in_100_nm_grains_W_per_m_K": 10, "conductivity_by_axis_within_one_100_nm_grain_W_per_m_K": {"a": 13, "b": 6.7, "c": 10}, "frequency_below_which_heat_is_carried_in_100_nm_grains_cm-1": {"50%": 98, "90%": 261}, "percent_of_heat_by_the_lowest_three_branches_in_100_nm_grains": 62, "lattice_thermal_diffusivity_mm2_per_s": 7.0, "isochoric_heat_capacity_MJ_per_m3_K": 2.97, "heat_carriers": {"median_free_path_nm": 110, "median_speed_km_per_s": 3.3, "median_lifetime_ps": 31, "percent_of_heat_capacity_that_carries_half_the_heat": 0.91}, "frequency_below_which_heat_is_carried_cm-1": {"50%": 70, "90%": 181}, "percent_of_heat_by_frequency_cm-1": {"0 to 50": 30, "50 to 100": 42, "100 to 150": 17, "150 to 200": 3, "200 to 250": 3, "250 to 300": 3, "over 300": 3}, "percent_of_heat_by_branch": {"1": 29, "2": 29, "3": 22, "4": 4, "5": 3, "6": 2, "7 to 48": 11}, "modes_that_carry_the_most_heat": [{"branch": 3, "at": "q = (1/7, 0, 0)", "equivalent_wavevectors": 2, "frequency_cm-1": 48, "speed_km_per_s": 6.6, "lifetime_ps": 75, "percent_of_heat": 2.6}, {"branch": 2, "at": "q = (1/7, 1/7, 1/9)", "equivalent_wavevectors": 8, "frequency_cm-1": 47, "speed_km_per_s": 3.5, "lifetime_ps": 74, "percent_of_heat": 2.4}, {"branch": 3, "at": "q = (1/7, 1/7, 1/9)", "equivalent_wavevectors": 8, "frequency_cm-1": 81, "speed_km_per_s": 5.6, "lifetime_ps": 29, "percent_of_heat": 2.4}, {"branch": 1, "at": "q = (1/7, 0, 0)", "equivalent_wavevectors": 2, "frequency_cm-1": 25, "speed_km_per_s": 3.5, "lifetime_ps": 250, "percent_of_heat": 2.4}, {"branch": 3, "at": "q = (1/7, 1/7, 0)", "equivalent_wavevectors": 4, "frequency_cm-1": 69, "speed_km_per_s": 5.9, "lifetime_ps": 41, "percent_of_heat": 2.1}, {"branch": 3, "at": "q = (0, 1/7, 0)", "equivalent_wavevectors": 2, "frequency_cm-1": 53, "speed_km_per_s": 6.3, "lifetime_ps": 56, "percent_of_heat": 2.1}, {"branch": 1, "at": "q = (0, 1/7, 0)", "equivalent_wavevectors": 2, "frequency_cm-1": 26, "speed_km_per_s": 3.1, "lifetime_ps": 230, "percent_of_heat": 2.0}, {"branch": 2, "at": "q = (1/7, 1/7, 0)", "equivalent_wavevectors": 4, "frequency_cm-1": 40, "speed_km_per_s": 3.5, "lifetime_ps": 110, "percent_of_heat": 2.0}], "heat_capacity_weighted_anharmonic_linewidth_percent_of_frequency": 1.3, "cubic_forces_at_classical_thermal_displacements_percent_of_harmonic": 20, "four_phonon_percent_of_heat_carrying_phonons_scattering": 5, "tunnelling_percent_of_conductivity": 1}, "ground_state": {"method": "r²SCAN", "program": "dft", "energy_above_hull_meV_per_atom": 62, "magnetic_order": "none"}, "notes_on_the_results": {"notes": ["The conductivity would be 6% higher without four-phonon scattering, and unchanged in the relaxation-time approximation.", "Our own correction for the longest sound waves, which phono3py's mesh samples poorly, gives 14% of the conductivity.", "The grains' walls are taken to scatter every phonon. The conductivity in grains includes 0.30 W/(m K) of tunnelling, which was calculated again with the walls' scattering added to the modes' widths. The values by axis within one grain include tunnelling.", "By the fitted force constants, the lowest optical mode at Γ is 111 cm⁻¹, moving the atoms mostly along a, with 63% of its kinetic energy on Ta and 27% on Ga; and the lowest mode of the waves that double the cell, at q = (0, 1/2, 0), is 68 cm⁻¹, moving the atoms mostly along a, with 56% of its kinetic energy on Ta, 22% on Ga and 14% on N. A mode can be low because its atoms are heavy, so these shares needn't show which atom is held most loosely.", "A separate calculation of its harmonic spectrum, by frozen waves, found no imaginary mode at its own wavevectors."]}, "run_times": {"this_property": ["Drawing of randomly displaced supercells: 2 s on 4 vCPUs (AMD EPYC).", "r²SCAN single point, 58 runs: from 5 s (80 atoms, 4 k-points) to 19 s (80 atoms, 2×2×2 k-mesh) on 16 vCPUs (AMD EPYC), summing to 8.8 min.", "r²SCAN single point, 32 runs: from 13 s (48 atoms, 6 k-points) to 25 s (80 atoms, 3 k-points) on 4 vCPUs (AMD EPYC), summing to 9.7 min.", "r²SCAN DFPT permittivity and Born charges with their ground state (16 atoms, 48 k-points, further k-points of its own for the field's response): 12 s on 16 vCPUs (AMD EPYC).", "phono3py and FourPhonon, phonon Boltzmann transport with three-phonon scattering and randomly sampled four-phonon processes, after a fit of force constants to given forces (16 atoms, 441 three-phonon q-points): 3.9 min on 16 vCPUs (AMD EPYC).", "Together these used 4.1 vCPU-hours."]}}